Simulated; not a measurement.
{"title": "The resistivity that dilute Nb adds to CuAl2", "method": "Plane-wave PAW DFT in our DFT code, at 570 eV with a Fermi–Dirac smearing of 0.1 eV. In a small cell of 96 sites, r²SCAN relaxed each defect from one or more shaken starts with no symmetry, and the lowest end was searched for lower electronic and magnetic states in each functional but LAK, which is run without spin, and only where r²SCAN finds no moment. A moment that gains under 0.01 eV is dropped. That form, and up to two within 0.2 eV of it, were then relaxed with their symmetry held in a large cell of 192 sites at the crystal's own lattice, which chose between them. The resistivity is that of a lone defect in the infinite metal, to all orders in the large cell's self-consistent potential (on 3×3×3 k-points), and is averaged over its equivalent sites and orientations. One at.% is one defect for each 100 of the crystal's atoms. PBEsol, RPBE and LAK take the same structure, scaled to their own volume of the crystal. It's the cold, dilute limit, with no phonons, clusters or Kondo effect, and with no spin–orbit coupling unless that is named.", "our tests": "In our r²SCAN tests on about ten symmetric defects in six good metals, a denser mesh or a smearing of 0.04 eV changed the resistivity by at most 2%, and a cell of half the size by at most 4% (or 5% for one very weak scatterer). On 28 impurities' places, about twice as many fresh starts of the same kinds found nothing lower by more than about 0.01 eV, but other kinds of start often did. The functionals' spread is no bound on the error. Where H, B, C, N, O, F, P, S, Cl or Ar stands for a host atom, it was also searched from farther off that site. That found a lower form or pair at about one site in five, as their records say. Other guests had that search only in a few roomy hosts. About 600 of the searched sites also had a wider search in VASP, which led to a still lower form or pair at about 4% of them, so some of the rest probably have one too.", "lab check": "This method passed its lab check on elemental metals. The main method differed from the measured residual resistivities of 67 solutes and vacancies, in 12 elemental metals, by 30% on average, where our limit for passing is 35%. The 6 vacancies were off by a factor of 1.6 on average (5 too high), and the 12 solutes in cobalt by a factor of 1.6 on average (11 too low). The worst was a magnetic solute, too low by a factor of 4.9 in r²SCAN, but within a quarter in three other functionals. The main method differed from 6 less certain values, among them Ru's only two, by a factor of 2.3 on average. We found no measurement for Rh, Ir or a compound.", "host": {"formula": "CuAl2", "structure": "θ phase", "space group": "I4/mcm (140)", "a, b and c in r²SCAN, Å": [6.001, 6.001, 4.8]}, "defects": [{"defect": "Nb on the Cu site", "the added resistivity in the dilute limit, in µΩ·cm per at.%, as a mean over directions": {"r²SCAN": 20.2, "PBEsol": 19.0, "RPBE": 18.4, "LAK": 20.4}, "the methods' range, as % of their mean": 10, "that resistivity along each axis, in r²SCAN": {"a": 21.0, "c": 18.6}, "that resistivity from the small cell, in r²SCAN": {"relaxed": 20.0, "with the host's atoms left on their sites": 19.4}, "the relaxed defect, in r²SCAN": {"nearest atoms' distances from it, Å (and those of their sites in the perfect crystal)": ["2 Cu at 2.49 (2.40)", "8 Al at 2.67 (2.56)"], "largest move of a host atom, Å": 0.12, "swelling of the crystal at a fixed number of sites, Å³, from the stress": 15.6, "Bader charge, e": -0.85, "host atoms' median Bader charges, e": {"Cu": -2.13, "Al": 1.07}}, "search": {"starts": 1}, "doubts": ["Some of these results are doubtful; see the notes after them."], "notes_on_the_results": {"doubts": ["In r²SCAN it lies 1.0 eV above two separate defects, Nb on the Al site and Al on the Cu site, so it's probably only metastable against parting into those."]}}, {"defect": "Nb on the Al site", "the added resistivity in the dilute limit, in µΩ·cm per at.%, as a mean over directions": {"r²SCAN": 16.3, "PBEsol": 15.4, "RPBE": 14.8, "LAK": 16.3}, "the methods' range, as % of their mean": 10, "that resistivity along each axis, in r²SCAN": {"a": 17.3, "c": 14.2}, "that resistivity from the small cell, in r²SCAN": {"relaxed": 16.1, "with the host's atoms left on their sites": 15.6}, "the relaxed defect, in r²SCAN": {"nearest atoms' distances from it, Å (and those of their sites in the perfect crystal)": ["1 Al at 2.64 (2.06)", "4 Cu at 2.83 (2.82)", "4 Al at 2.87 (2.84)", "2 Al at 3.01 (2.98)", "2 Al at 3.04 (3.24)"], "largest move of a host atom, Å": 0.58, "distance from the site's middle, Å": 0.64, "swelling of the crystal at a fixed number of sites, Å³, from the stress": 2.1}, "search": {"starts": 1}}], "where it sits": {"about": "Each place's energy over the lowest one's, in eV, with any host atom that it replaces returned to the crystal. Vibrations are left out, and this doesn't say how much dissolves. The energies depend on the host's chemical potentials, and are given at the two outer bounds, where one of its own point defects costs nothing. A compound that forms a second phase first can stop an eV or more short of either. A functional is left out if those defects lack it, or if in it they would form by themselves. A place that is lowest at both bounds is lowest at any composition, and otherwise these don't settle it.", "at the bound that is rich in Cu": {"on the Cu site": {"r²SCAN": 2.31, "PBEsol": 1.95, "RPBE": 1.77}, "on the Al site": {"r²SCAN": 0.0, "PBEsol": 0.0, "RPBE": 0.0}}, "at the bound that is rich in Al": {"on the Cu site": {"r²SCAN": 0.97, "PBEsol": 0.62, "RPBE": 0.64}, "on the Al site": {"r²SCAN": 0.0, "PBEsol": 0.0, "RPBE": 0.0}}, "halfway between those": {"on the Cu site": {"r²SCAN": 1.64, "PBEsol": 1.29, "RPBE": 1.21}, "on the Al site": {"r²SCAN": 0.0, "PBEsol": 0.0, "RPBE": 0.0}}}, "series": ["The resistivity of Nb in place of an atom in conductors for wiring", "The resistivity of foreign atoms on the Cu site of CuAl2", "The resistivity of foreign atoms on the Al site of CuAl2"], "structures, in r²SCAN": {"crystal": {"primitive vectors, Å": [[0.0, 0.0, -4.8004], [3.0007, -3.0007, -2.4002], [-3.0007, -3.0007, 2.4002]], "atoms, Å": ["Cu 0 0 -1.2001", "Cu 0 0 -3.6003", "Al 0.9557 -2.045 -2.4002", "Al -0.9557 -3.9564 -2.4002", "Al -0.9557 -2.045 0", "Al 0.9557 -3.9564 -4.8004"], "supercell, in primitive vectors": [[4, -2, 2], [2, -2, -2], [0, 2, -2]]}, "Nb on the Cu site": {"place in the crystal, Å": [0.0, 0.0, -1.2], "nearest atoms, from there": ["Nb 0 0 0", "Cu 0 0 -2.486", "Cu 0 0 2.486", "Al 0.999 -2.144 -1.243", "Al -0.999 -2.144 1.243", "Al 0.999 2.144 1.243", "Al 2.144 -0.999 1.243", "Al 2.144 0.999 -1.243", "Al -0.999 2.144 -1.243", "Al -2.144 0.999 1.243", "Al -2.144 -0.999 -1.243", "Al -0.966 -2.056 -3.643", "Al -2.056 0.966 -3.643", "Al -0.966 2.056 3.643", "Al -2.056 -0.966 3.643", "Al 2.056 0.966 3.643", "Al 0.966 -2.056 3.643", "Al 2.056 -0.966 -3.643", "Al 0.966 2.056 -3.643", "Al -0.991 -4.004 -1.225", "Al -4.004 0.991 -1.225", "Al 4.004 0.991 1.225", "Al 4.004 -0.991 -1.225", "Al 0.991 -4.004 1.225", "Al 0.991 4.004 -1.225", "Al -0.991 4.004 1.225", "Al -4.004 -0.991 1.225"]}, "Nb on the Al site": {"place in the crystal, Å": [0.956, -2.045, -2.4], "nearest atoms, from there": ["Nb -0.454 -0.454 0", "Cu -0.998 2.054 1.196", "Cu -0.998 2.054 -1.196", "Cu 2.054 -0.998 -1.196", "Cu 2.054 -0.998 1.196", "Al 0.981 0.981 2.263", "Al 0.981 0.981 -2.263", "Al -1.903 0.013 2.436", "Al 0.013 -1.903 -2.436", "Al -1.903 0.013 -2.436", "Al 0.013 -1.903 2.436", "Al 2.959 1.049 0", "Al 1.049 2.959 0", "Al 1.108 -3.025 0", "Al -3.025 1.108 0", "Al -2.321 -2.321 0", "Cu -0.958 2.061 -3.612", "Cu 2.061 -0.958 -3.612", "Cu -0.958 2.061 3.612", "Cu 2.061 -0.958 3.612", "Cu -0.958 -3.978 1.217", "Cu -0.958 -3.978 -1.217", "Cu -3.978 -0.958 1.217", "Cu -3.978 -0.958 -1.217", "Al 4.101 -1.925 0", "Al -1.925 4.101 0"]}}, "run_times": ["r²SCAN relaxation of the perfect crystal in our DFT code (6 atoms): 16 s on 8 vCPUs (AMD EPYC).", "r²SCAN relaxations from several starts, without symmetry, in our DFT code, 2 runs (96 atoms): 549 to 1,403 s each on 16 vCPUs (AMD EPYC, Intel Xeon Platinum 8488C).", "r²SCAN search for lower electronic states in our DFT code, 2 runs (96 atoms): 607 to 895 s each on 16 vCPUs (AMD EPYC 9755, Intel Xeon).", "PBEsol stresses of the perfect crystal, for its volume, in our DFT code (6 atoms): 25 s on 8 vCPUs (AMD EPYC).", "PBEsol search for lower electronic states in our DFT code, 2 runs (96 atoms): 294 to 522 s each on 16 vCPUs (AMD EPYC 9755, Intel Xeon).", "RPBE stresses of the perfect crystal, for its volume, in our DFT code (6 atoms): 25 s on 8 vCPUs (AMD EPYC).", "RPBE search for lower electronic states in our DFT code, 2 runs (96 atoms): 277 to 303 s each on 16 vCPUs (Intel Xeon, Intel Xeon 6975P-C).", "r²SCAN relaxation in our DFT code, 2 runs (192 atoms): 175 to 387 s each on 16 vCPUs (AMD EPYC, Intel Xeon).", "r²SCAN residual resistivity in our DFT code, 6 runs (96 to 192 atoms): 231 to 451 s each on 16 vCPUs (AMD EPYC 9755, Intel Xeon, Intel Xeon 6975P-C).", "PBEsol residual resistivity in our DFT code, 2 runs (192 atoms): 207 to 311 s each on 16 vCPUs (AMD EPYC 9R45, Intel Xeon).", "RPBE residual resistivity in our DFT code, 2 runs (192 atoms): 303 to 578 s each on 16 vCPUs (Intel Xeon 6975P-C, Intel Xeon Platinum 8375C).", "LAK stresses of the perfect crystal, for its volume, in our DFT code (6 atoms): 29 s on 8 vCPUs (AMD EPYC).", "LAK residual resistivity in our DFT code, 2 runs (192 atoms): 192 to 615 s each on 16 vCPUs (AMD EPYC, Intel Xeon).", "r²SCAN single point on the perfect supercell in our DFT code, 2 runs (96 to 192 atoms): 13 to 20 s each on 16 vCPUs (AMD EPYC).", "PBEsol single point on the perfect supercell in our DFT code (192 atoms): 22 s on 16 vCPUs (AMD EPYC).", "RPBE single point on the perfect supercell in our DFT code (192 atoms): 16 s on 16 vCPUs (AMD EPYC).", "r²SCAN stresses of the perfect crystal, for its volume, in our DFT code (6 atoms): 40 s on 8 vCPUs (AMD EPYC)."]}